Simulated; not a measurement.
{"formula": "ZnInAlO4", "space_group": "Cmcm", "property": "lattice thermal conductivity", "of": {"temperature_K": 300}, "method": {"name": "the phonons' Boltzmann equation with three-phonon, four-phonon and isotope scattering, and wave-like tunnelling between branches, on forces from r²SCAN", "program": "The DFT code, phono3py 4.13 and FourPhonon 1.3, with our own scripts for the force constants", "known_error": "In our test of r²SCAN near 300 K on 44 crystals that are bonded in three dimensions, it lay typically 13% above single crystals' measured values and 50% above polycrystals', and one in ten was off by a factor of 2."}, "notes": ["The crystal is taken as perfectly ordered, and any mixing of its elements on one kind of site, as in a solid solution, would usually lower the conductivity, and greatly if their masses differ widely.", "The conductivity is a mean over directions, for the perfect lattice as it is at 0 K, whether or not that survives to this temperature.", "The force constants were fitted to the forces in 100 randomly displaced supercells, with Born charges found by perturbation theory with r²SCAN.", "The strongest bonds set the cubic forces' share, which says little of a loosely held atom.", "The carriers' medians are weighted by the heat that each mode carries, and that of the free path needn't be the product of the other two. These medians follow whichever modes still carry the heat, so more scattering can raise them.", "Branches are counted from the lowest at each wavevector.", "The phonons' mesh has 630 wavevectors, and a listed mode's share of the heat is that of all its equivalent wavevectors together. The modes nearest Γ also stand for the longer waves that the mesh misses, so their shares, and those of the lowest frequencies, depend on the mesh.", "Tunnelling between branches is in the conductivity, and is left out of the shares of the heat and of the medians. Tunnelling isn't calculated again for any figure in grains, with one isotope or without four-phonon scattering.", "The grains' walls are taken to scatter every phonon.", "Wavevectors q are in the reciprocal axes of the conventional cell.", "The remaining notes are on the crystal's structure and ground state.", "The gap of an oxide of Zn, Cd, In or tetravalent Sn in r²SCAN is often half the real one."], "values": {"conductivity_W_per_m_K": 17, "conductivity_by_axis_W_per_m_K": {"a": 14, "b": 16, "c": 21}, "isotopically_pure_conductivity_W_per_m_K": 17, "conductivity_in_100_nm_grains_W_per_m_K": 8.7, "lattice_thermal_diffusivity_mm2_per_s": 6.4, "isochoric_heat_capacity_MJ_per_m3_K": 2.67, "heat_carriers": {"median_free_path_nm": 120, "median_speed_km_per_s": 3.5, "median_lifetime_ps": 30, "percent_of_heat_capacity_that_carries_half_the_heat": 0.7}, "frequency_below_which_heat_is_carried_cm-1": {"50%": 66, "90%": 179}, "percent_of_heat_by_frequency_cm-1": {"0 to 50": 29, "50 to 75": 26, "75 to 100": 16, "100 to 125": 9, "125 to 150": 4, "150 to 175": 5, "175 to 200": 3, "200 to 225": 2, "225 to 250": 1, "over 250": 4}, "percent_of_heat_by_branch": {"1": 20, "2": 30, "3": 22, "4": 4, "5": 4, "6": 1, "7 to 42": 19}, "modes_that_carry_the_most_heat": [{"branch": 2, "at": "q = (0, 0, 1/7)", "equivalent_wavevectors": 2, "frequency_cm-1": 29, "speed_km_per_s": 3.8, "lifetime_ps": 240, "percent_of_heat": 3.2}, {"branch": 2, "at": "q = (0, 1/5, 0)", "equivalent_wavevectors": 2, "frequency_cm-1": 28, "speed_km_per_s": 3.6, "lifetime_ps": 250, "percent_of_heat": 3.2}, {"branch": 3, "at": "q = (0, 1/5, 0)", "equivalent_wavevectors": 2, "frequency_cm-1": 57, "speed_km_per_s": 7.4, "lifetime_ps": 55, "percent_of_heat": 2.9}, {"branch": 3, "at": "q = (1/9, 0, 0)", "equivalent_wavevectors": 2, "frequency_cm-1": 44, "speed_km_per_s": 6.7, "lifetime_ps": 80, "percent_of_heat": 2.7}, {"branch": 3, "at": "q = (0, 0, 1/7)", "equivalent_wavevectors": 2, "frequency_cm-1": 58, "speed_km_per_s": 7.5, "lifetime_ps": 50, "percent_of_heat": 2.7}, {"branch": 3, "at": "q = (1/9, 1/5, 0)", "equivalent_wavevectors": 4, "frequency_cm-1": 66, "speed_km_per_s": 6.4, "lifetime_ps": 40, "percent_of_heat": 2.5}, {"branch": 3, "at": "q = (0, 1/5, 1/7)", "equivalent_wavevectors": 4, "frequency_cm-1": 81, "speed_km_per_s": 7.2, "lifetime_ps": 30, "percent_of_heat": 2.4}, {"branch": 3, "at": "q = (1/9, 1/5, 1/7)", "equivalent_wavevectors": 8, "frequency_cm-1": 85, "speed_km_per_s": 6.5, "lifetime_ps": 20, "percent_of_heat": 2.3}], "heat_capacity_weighted_anharmonic_linewidth_percent_of_frequency": 1.5, "cubic_forces_at_classical_thermal_displacements_percent_of_harmonic": 16, "four_phonon_percent_of_heat_carrying_phonons_scattering": 7, "tunnelling_percent_of_conductivity": 2}, "structure": {"cell": {"a": 5.771, "b": 8.797, "c": 6.348}, "sites": [["Zn", "4c", 0, 0.3353, 0.25], ["In", "4a", 0, 0, 0], ["Al", "4c", 0, 0.6494, 0.25], ["O", "8f", 0, 0.2409, 0.5213], ["O", "8g", 0.2355, 0.5143, 0.25]], "relaxed_in": "r²SCAN", "starting_structure": "a calculated one from the Alexandria database"}, "ground_state": {"method": "r²SCAN", "program": "dft", "energy_above_hull_meV_per_atom": 92, "magnetic_order": "none"}, "notes_on_the_results": {"notes": ["The conductivity would be 8% higher without four-phonon scattering, and unchanged in the relaxation-time approximation.", "Our own correction for the longest sound waves, which phono3py's mesh samples poorly, gives 15% of the conductivity.", "A separate calculation of its harmonic spectrum, by frozen waves, found no imaginary mode at its own wavevectors."]}, "run_times": {"this_property": ["Drawing of randomly displaced supercells: 1 s on 4 vCPUs (AMD EPYC).", "r²SCAN single point, 60 runs: from 9 s (42 atoms, 6 k-points) to 53 s (70 atoms, 4 k-points) on 4 vCPUs, summing to 20 min.", "r²SCAN single point, 44 runs: from 6 s (56 atoms, 2×2×2 k-mesh) to 22 s (70 atoms, 2×2×2 k-mesh) on 16 vCPUs, summing to 7.7 min.", "r²SCAN DFPT permittivity and Born charges with their ground state (14 atoms, 90 k-points, 90-point k-mesh for the density and further k-points of its own for the field's response): 35 s on 4 vCPUs (AMD EPYC 9R45).", "phono3py and FourPhonon, phonon Boltzmann transport with three-phonon scattering and randomly sampled four-phonon processes, after a fit of force constants to given forces (14 atoms, 630 three-phonon q-points): 5.0 min on 16 vCPUs (Intel Xeon).", "Together these used 4.8 vCPU-hours."]}}